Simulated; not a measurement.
{"formula": "Rh2SiSb", "space_group": "Pmc2_1", "property": "Mössbauer parameters", "of": {"nucleus": "121Sb"}, "method": {"name": "r²SCAN", "program": "dft", "known_error": "In our tests its isomer shifts missed 16 measured ones by 0.5 mm/s on average, and its quadrupole couplings missed 83 measured ones of various elements, three of them Sb's, by 10% in the median."}, "notes": ["The parameters are for atoms at rest. Velocities are for the γ ray of 37.13 keV. The coupling is eQVzz, for the ground level's tabulated quadrupole moment Q of −543 mb (Stone, IAEA, INDC(NDS)-0833, 2021).", "The isomer shift is against InSb, from the density at the nucleus by a straight line that is fitted to the measured shifts of 16 sites. In our tests that line put InSb itself at +0.47 mm/s, and not at zero. How well it ranks similar crystals hasn't been tested.", "Spin–orbit coupling is left out, which can move the gradients at and beside Sb. In our tests it moved some heavy elements' by next to nothing, and Bi's in Bi₂Se₃ by over half.", "Where the asymmetry is near 1, the signs and Vzz's axis say little."], "structure": {"cell": {"a": 3.632, "b": 6.45, "c": 5.641}, "sites": [["Rh", "2a", 0, 0.0859, 0], ["Rh", "2b", 0.5, 0.4691, 0.0283], ["Si", "2a", 0, 0.3574, 0.7327], ["Sb", "2b", 0.5, 0.1627, 0.3362]], "relaxed_in": "r²SCAN", "starting_structure": "a calculated one from the Open Quantum Materials Database"}, "values": {"sites": {"Sb": {"isomer_shift_mm_per_s": 1.55, "quadrupole_coupling_mm_per_s": 4.5, "Vzz_1e21_V_per_m2": -10.3, "asymmetry": 0.85, "Vzz_axis": "at 45° to its shortest bond (to Rh)"}}}, "ground_state": {"method": "r²SCAN", "program": "dft", "energy_above_hull_meV_per_atom": 96, "magnetic_order": "none"}, "notes_on_the_results": {"notes": ["By Löwdin's projections, Sb's valence shell holds 1.54 s and 3.20 p electrons, of which the p orbital along the axis of Vzz holds 1.12 electrons, and the two across it 1.04 each on average. These counts move charge from anions to cations, so they compare only between sites with like neighbours, and to about 0.03 electron. In our tests an imbalance of under 0.2 electron followed the gradient poorly. In a few test crystals an s electron was worth about −19 mm/s of shift, and a p electron +1."]}, "run_times": {"this_property": ["r²SCAN single point with electric field gradients, 2 runs (8 atoms): 13 s (1,344 k-points) and 45 s (2,880 k-points) on 16 vCPUs.", "r²SCAN single point (8 atoms, 672 k-points): 50 s on 4 vCPUs (Intel Xeon).", "Together these used 19 vCPU-minutes."]}}